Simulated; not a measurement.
{"material": "amorphous SiO₂/largely crystalline HfO₂ with an oxide layer of 50% Be and 50% C, at 3.6×10¹⁴ cations/cm²", "family": "thinner and thicker dipole layers between amorphous silica and largely crystalline hafnia", "design": {"dopant": "Be", "codopant": "C", "share": 50, "cations": 4}, "added_cations_1e14_per_cm2": {"Be": 1.81, "C": 1.81}, "method": "Learned potentials made this structure. NEP89 quenched the two films, and PET-MAD relaxed them, and then, with every mass set to 25 u, melted the middle of the stack at 5000 K, held it at 3200 K for 4.5 ps, cooled it to 1400 K in 9 ps and then to 100 K, and relaxed it. r²SCAN at 500 eV (PAW, Γ point, dipole correction) then relaxed it for up to 12 steps, towards 0.12 eV/Å. Atoms tagged 0 stayed where the potentials put them, and those tagged 2 moved as one body. The undoped stacks' and crystalline oxides' values were calculated beforehand in the DFT code, with the same PAW files. A threshold shift is the vacuum step of a blank, which is the same stack with a layer of HfO₂, less this stack's. In trials with C alone, at eight cations a cell, no chain of bonds joined the silica to the hafnia in 12 of 16 cells. The shift of such a cell is that of two separate faces with the oxide between them, and not of a bonded gate stack. About half of the carbon was free CO₂. The blank's layer has as many cations as this one. What HSE06 adds to the blank is taken from a blank with eight. No cell was tested for whether bonds still join the silica to the hafnia.", "check_against_measurements": "At this dose the method failed its check. With La, Al and Y, mean shifts from the blank were 0.165 V off, where predicting no shift gives 0.166, though the three came out in the measured order. From the stack with no layer, which wasn't the check's zero, they were 0.05 V off. The measured values were interpolated or scaled from other doses, and the other elements and quantities are unchecked at this one. No measured shift was compared for Be. No measured shift was compared for C.", "limits": "There is no silicon channel, gate metal or fixed charge, and the layer was put at the interface by hand. The potentials have no explicit long-range electrostatics. PET-MAD's energies favour large dipoles more than r²SCAN's do, so it probably exaggerates differences between layers. The slab's free faces can set its gap. The melt's height is fixed by an assumed volume for each oxide, which the added thickness mostly repeats.", "note": "This is one small glass. Its step scatters from glass to glass by 0.6 to 1.2 V, depending on the layer, so only the mean of many is a prediction. A state's shares are as the DFT code divides it among the atoms, and another division would give other shares.", "zero_of_the_shifts": "The blank only adds HfO₂ to HfO₂, which should shift nothing, yet its vacuum step lies 0.21 ± 0.05 V from that of the stack with no layer, for an unknown cause. So the zero of these shifts is unsure by about that much, and those from the blank were mostly more negative than the measured ones. This layer's mean shift is negative from the blank and positive from the stack with no layer, so the calculation doesn't show which way it moves a threshold.", "threshold_shift_of_all_cells_V": {"mean": -0.078, "standard_error": 0.097, "cells": 120, "mean_from_the_stack_with_no_layer": 0.145}, "r2SCAN": {"vacuum_step_hafnia_less_silica_eV": -3.019, "slab_gap_eV": 3.208, "highest_filled_state_shares": {"O": 0.97, "Si": 0.03, "Hf": 0.0, "Be": 0.0, "C": 0.0}, "lowest_empty_state_shares": {"O": 0.37, "Si": 0.0, "Hf": 0.61, "Be": 0.01, "C": 0.0}, "threshold_shift_V": 1.83, "largest_force_left_eV_per_angstrom": 0.057, "dopants": {"Be": {"effective_coordination_number": 2.9, "oxygen_bond_angstrom": 1.574, "share_of_its_oxygens_on_Si": 0.5, "share_of_its_oxygens_on_Hf": 0.83}, "C": {"effective_coordination_number": 2.81, "oxygen_bond_angstrom": 1.273, "share_of_its_oxygens_on_Si": 0.33, "share_of_its_oxygens_on_Hf": 0.5}}, "Si_O_Si_bridges": 40, "oxygens_on_one_Si": 16, "O_O_bonds": 0}, "structure_from_the_learned_potentials": {"cell_angstrom": [10.5, 10.5, 28.0], "elements": "O O Si O O O O O O O Si O O O Si Si O O Si Si O O Si Si O O Si O Si Si O Si Si Si Si Si O Si Si O Si O Si O O O O O Si O O O O O O Si O O O O O O O Si O O Si O O O O O O Hf Hf Hf O O O Hf O O O O O Hf O O O Hf Hf Hf O O O Hf O O O O O Hf O O O O O O O Hf O O O O Hf O Hf O O Hf Hf O O O Hf O O O O O Hf O Hf Hf Hf Hf O Hf O O O Hf O Hf Be C O O Be O O O C O", "tags": "1010001011010010111101101000001110001111111110101111000010000010000101112211222121112211111212222121121221212212111112122111222222211112111222211111111111", "positions_angstrom": [[8.491, 8.837, 10.21], [10.096, 2.97, 6.273], [0.137, 0.53, 11.197], [10.276, 7.886, 8.396], [8.275, 9.634, 7.753], [0.673, 5.413, 7.514], [7.76, 3.272, 10.287], [6.567, 9.819, 5.608], [1.178, 6.211, 9.958], [9.801, 5.822, 14.632], [7.968, 6.648, 6.622], [5.377, 7.791, 11.881], [10.433, 0.871, 7.817], [6.603, 4.826, 8.614], [6.145, 6.448, 12.337], [10.237, 1.318, 6.263], [2.881, 1.906, 14.015], [9.265, 5.478, 17.18], [5.9, 3.868, 12.676], [2.226, 5.482, 11.022], [8.426, 7.992, 5.766], [3.596, 1.743, 11.366], [4.046, 1.555, 12.92], [3.906, 7.888, 8.172], [5.174, 5.321, 13.022], [9.047, 0.356, 5.638], [1.273, 0.52, 8.648], [5.052, 3.951, 6.792], [8.095, 9.594, 6.14], [8.754, 8.41, 8.704], [5.5, 3.788, 11.058], [3.929, 7.852, 11.094], [3.182, 2.567, 10.013], [2.573, 0.771, 6.108], [4.541, 2.48, 7.243], [5.128, 10.182, 6.273], [2.915, 8.505, 12.154], [9.47, 6.663, 15.967], [8.955, 8.696, 11.769], [7.787, 9.246, 12.738], [6.687, 4.445, 10.171], [3.608, 6.311, 10.774], [1.914, 2.847, 14.838], [2.607, 4.007, 10.444], [1.933, 5.506, 12.621], [2.347, 10.496, 7.544], [5.234, 2.582, 13.346], [4.578, 6.407, 8.023], [9.362, 3.226, 10.239], [9.873, 4.23, 11.41], [7.014, 5.836, 11.044], [9.753, 1.653, 10.448], [7.896, 7.128, 8.191], [5.435, 1.147, 6.955], [3.135, 2.264, 6.447], [9.962, 4.317, 7.235], [0.851, 1.473, 12.413], [4.354, 2.448, 8.85], [2.32, 7.533, 7.933], [6.473, 6.124, 6.265], [8.878, 5.3, 6.512], [1.109, 0.936, 5.428], [4.081, 8.565, 9.643], [0.96, 6.769, 8.408], [9.624, 3.639, 8.682], [4.681, 8.892, 7.158], [5.628, 5.337, 7.415], [1.904, 1.891, 9.27], [3.78, 10.468, 5.349], [10.13, 9.773, 12.028], [1.761, 2.338, 16.437], [0.966, 10.227, 10.017], [5.749, 5.608, 20.64], [7.004, 2.106, 22.222], [8.992, 5.432, 12.811], [5.812, 2.243, 18.483], [8.472, 5.61, 20.827], [5.75, 2.106, 20.64], [5.712, 0.357, 22.597], [7.15, 8.61, 14.454], [5.71, 7.363, 22.596], [2.558, 4.32, 15.072], [1.97, 5.522, 17.356], [7.284, 6.756, 13.444], [0.457, 3.858, 22.588], [9.588, 7.358, 21.115], [7.346, 0.004, 15.548], [2.633, 9.935, 15.482], [7.286, 9.903, 17.682], [0.652, 2.039, 18.52], [3.561, 8.925, 13.994], [7.006, 9.105, 22.222], [7.126, 4.018, 18.28], [3.224, 2.109, 20.836], [5.752, 9.103, 20.638], [9.586, 3.858, 21.114], [0.458, 0.358, 22.589], [0.426, 2.826, 14.172], [8.474, 9.107, 20.828], [4.613, 3.856, 18.954], [4.452, 0.058, 13.277], [4.336, 7.361, 21.126], [9.459, 7.198, 12.038], [8.153, 7.356, 22.645], [2.898, 3.858, 22.648], [1.792, 0.247, 18.224], [5.71, 3.86, 22.597], [6.95, 7.249, 18.344], [8.151, 3.858, 22.64], [1.749, 9.107, 22.222], [0.159, 7.5, 16.758], [0.456, 7.358, 22.589], [7.25, 1.544, 17.158], [2.064, 3.335, 18.794], [3.179, 7.175, 16.938], [4.286, 8.997, 17.226], [5.85, 5.669, 18.535], [0.5, 5.602, 20.632], [4.492, 7.238, 19.043], [1.75, 5.606, 22.22], [7.005, 5.608, 22.221], [1.891, 7.768, 18.505], [4.85, 0.418, 18.892], [9.751, 7.476, 19.097], [9.587, 0.359, 21.116], [3.222, 9.111, 20.836], [2.897, 0.359, 22.651], [3.222, 5.61, 20.834], [0.496, 2.106, 20.634], [8.153, 0.357, 22.643], [4.338, 0.359, 21.127], [9.844, 3.768, 18.836], [3.371, 0.326, 17.037], [0.384, 9.04, 18.479], [5.792, 8.841, 18.576], [4.338, 3.86, 21.125], [2.789, 7.028, 14.961], [3.185, 3.888, 17.257], [4.51, 5.588, 16.986], [0.499, 9.103, 20.634], [8.47, 2.107, 20.828], [1.751, 2.108, 22.22], [2.896, 7.358, 22.649], [0.386, 5.926, 18.44], [8.607, 4.31, 17.997], [7.301, 0.31, 16.758], [9.901, 0.375, 18.961], [7.458, 4.082, 13.036], [2.427, 5.676, 14.082], [5.261, 8.326, 14.758], [4.407, 2.155, 16.986], [9.281, 1.615, 13.31], [10.434, 1.929, 13.284], [8.252, 7.679, 15.795]]}, "structure_after_r2SCAN": {"cell_angstrom": [10.5, 10.5, 28.0], "elements": "O O Si O O O O O O O Si O O O Si Si O O Si Si O O Si Si O O Si O Si Si O Si Si Si Si Si O Si Si O Si O Si O O O O O Si O O O O O O Si O O O O O O O Si O O Si O O O O O O Hf Hf Hf O O O Hf O O O O O Hf O O O Hf Hf Hf O O O Hf O O O O O Hf O O O O O O O Hf O O O O Hf O Hf O O Hf Hf O O O Hf O O O O O Hf O Hf Hf Hf Hf O Hf O O O Hf O Hf Be C O O Be O O O C O", "tags": "1010001011010010111101101000001110001111111110101111000010000010000101112211222121112211111212222121121221212212111112122111222222211112111222211111111111", "positions_angstrom": [[8.428, 8.868, 10.177], [10.096, 2.97, 6.273], [0.044, 0.454, 11.128], [10.276, 7.886, 8.396], [8.275, 9.634, 7.753], [0.673, 5.413, 7.514], [7.702, 3.232, 10.256], [6.567, 9.819, 5.608], [1.159, 6.187, 9.942], [9.782, 5.767, 14.429], [7.968, 6.648, 6.622], [5.186, 7.707, 12.046], [10.433, 0.871, 7.817], [6.603, 4.826, 8.614], [6.018, 6.349, 12.377], [10.237, 1.318, 6.263], [2.828, 1.737, 13.877], [9.22, 5.436, 16.923], [5.834, 3.758, 12.653], [2.212, 5.43, 10.951], [8.426, 7.992, 5.766], [3.598, 1.644, 11.296], [4.048, 1.413, 12.827], [3.906, 7.888, 8.172], [5.075, 5.19, 13.038], [9.047, 0.356, 5.638], [1.273, 0.52, 8.648], [5.052, 3.951, 6.792], [8.095, 9.594, 6.14], [8.754, 8.41, 8.704], [5.442, 3.713, 11.038], [3.848, 7.798, 11.049], [3.178, 2.524, 9.985], [2.573, 0.771, 6.108], [4.541, 2.48, 7.243], [5.128, 10.182, 6.273], [2.766, 8.454, 12.027], [9.468, 6.63, 15.738], [8.867, 8.657, 11.716], [7.654, 9.166, 12.636], [6.62, 4.394, 10.152], [3.604, 6.254, 10.705], [1.874, 2.747, 14.622], [2.609, 3.957, 10.42], [1.894, 5.438, 12.529], [2.347, 10.496, 7.544], [5.192, 2.458, 13.315], [4.578, 6.407, 8.023], [9.301, 3.151, 10.187], [9.823, 4.139, 11.369], [6.893, 5.788, 11.064], [9.643, 1.566, 10.384], [7.896, 7.128, 8.191], [5.435, 1.147, 6.955], [3.135, 2.264, 6.447], [9.962, 4.317, 7.235], [0.764, 1.427, 12.299], [4.354, 2.448, 8.85], [2.32, 7.533, 7.933], [6.473, 6.124, 6.265], [8.878, 5.3, 6.512], [1.109, 0.936, 5.428], [4.123, 8.545, 9.649], [0.96, 6.769, 8.408], [9.624, 3.639, 8.682], [4.681, 8.892, 7.158], [5.628, 5.337, 7.415], [1.878, 1.882, 9.274], [3.78, 10.468, 5.349], [10.046, 9.722, 12.009], [1.698, 2.191, 16.202], [0.934, 10.186, 9.987], [5.667, 5.488, 20.321], [6.922, 1.986, 21.903], [8.889, 5.369, 12.676], [5.758, 2.135, 18.166], [8.39, 5.49, 20.508], [5.667, 1.987, 20.321], [5.63, 0.237, 22.278], [7.068, 8.552, 14.364], [5.628, 7.243, 22.277], [2.571, 4.185, 14.876], [1.914, 5.388, 17.084], [7.18, 6.666, 13.45], [0.375, 3.739, 22.269], [9.506, 7.239, 20.796], [7.418, 0.044, 15.217], [2.504, 9.816, 15.196], [7.058, 9.846, 17.285], [0.572, 1.924, 18.212], [3.544, 8.773, 13.836], [6.924, 8.985, 21.903], [7.08, 3.939, 17.97], [3.142, 1.989, 20.517], [5.67, 8.984, 20.319], [9.504, 3.738, 20.795], [0.376, 0.238, 22.27], [0.388, 2.84, 13.987], [8.392, 8.988, 20.509], [4.562, 3.746, 18.662], [4.475, -0.08, 13.175], [4.254, 7.241, 20.807], [9.34, 7.144, 11.937], [8.071, 7.237, 22.326], [2.816, 3.739, 22.329], [1.694, 0.116, 17.934], [5.628, 3.741, 22.278], [6.83, 7.198, 17.994], [8.069, 3.739, 22.321], [1.666, 8.987, 21.903], [0.199, 7.434, 16.496], [0.374, 7.238, 22.27], [7.271, 1.506, 16.899], [1.991, 3.206, 18.525], [3.118, 7.037, 16.748], [4.019, 8.931, 17.075], [5.822, 5.57, 18.213], [0.418, 5.483, 20.313], [4.404, 7.108, 18.729], [1.668, 5.486, 21.901], [6.923, 5.489, 21.902], [1.777, 7.557, 18.349], [4.763, 0.34, 18.615], [9.656, 7.372, 18.788], [9.505, 0.239, 20.797], [3.139, 8.991, 20.517], [2.815, 0.239, 22.332], [3.14, 5.49, 20.515], [0.414, 1.986, 20.315], [8.071, 0.237, 22.324], [4.256, 0.239, 20.808], [9.765, 3.644, 18.522], [3.231, 0.262, 16.706], [0.326, 8.915, 18.164], [5.642, 8.771, 18.25], [4.256, 3.741, 20.806], [2.792, 6.904, 14.772], [3.149, 3.776, 17.006], [4.454, 5.46, 16.713], [0.416, 8.984, 20.315], [8.388, 1.988, 20.509], [1.668, 1.988, 21.901], [2.814, 7.239, 22.33], [0.358, 5.833, 18.186], [8.562, 4.223, 17.672], [7.259, 0.299, 16.425], [9.803, 0.247, 18.649], [7.383, 4.0, 13.008], [2.438, 5.568, 13.937], [5.207, 8.287, 14.841], [4.369, 2.053, 16.685], [9.207, 1.601, 13.232], [10.359, 1.905, 13.157], [8.325, 7.728, 15.618]]}, "run_times": ["melt and quench of 2 cells with the learned potential PET-MAD, 64 runs (154 atoms): 2,190 to 4,213 s each on 4 vCPUs (AMD EPYC, Intel Xeon).", "r²SCAN relaxation, 121 runs (154 atoms): 111 to 4,008 s each on 16 vCPUs (AMD EPYC, Intel Xeon).", "HSE06 single point, 4 runs (154 atoms): 328 to 388 s each on 16 vCPUs (AMD EPYC)."]}